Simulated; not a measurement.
{"formula": "Sr2GaGe", "space_group": "P2_1/m", "property": "optical response and colour of a metal", "method": {"name": "r²SCAN", "program": "dft", "known_error": "In our tests on 21 metals, its reflectance near 633 nm missed the measured one by 4 percentage points in the median, but by 19 to 28 in copper, TiN and AuAl₂, and in an earlier test by 38 in VN."}, "notes": ["The spectrum is that of independent particles, without local fields or spin–orbit coupling. The free electrons' damping isn't calculated, but taken as 0.1 eV. The transitions between bands are smeared by 0.1 eV, and their lifetimes, which would smooth peaks and dips, are left out.", "A reflectance is a flat surface's at normal incidence, and the colour is that of its mirror reflection in daylight. They and ε are means over polarisations. The film is free-standing and has that mean ε, and the sunlight is AM1.5G. The sphere is far smaller than the wavelength, and a value for a range is a mean over photon energy.", "The lowest plasmon is taken as the first energy at which ε₁ rises through zero with an ε₂ under 2, or under 5 if that zero is sharp. The strongest peak of energy loss can lie far higher. Over 8 eV ε₁ often grazes zero, so the plasmon can be many eV wide, and another zero could have counted. Its energy hasn't been tested against measurement."], "structure": {"cell": {"a": 6.348, "b": 4.274, "c": 9.238, "beta": 107.62}, "sites": [["Sr", "2e", 0.2062, 0.25, 0.4289], ["Sr", "2e", 0.7119, 0.25, 0.9319], ["Ga", "2e", 0.65, 0.25, 0.2824], ["Ge", "2e", 0.1532, 0.25, 0.783]], "relaxed_in": "r²SCAN", "starting_structure": "a calculated one from the Alexandria database"}, "values": {"unscreened_plasma_energy_of_free_electrons_eV": 2.1, "least_unscreened_plasma_energy_over_polarisations_eV": 1.17, "polarisation_of_plasmon_and_onset": "in the direction in which the crystal conducts best", "lowest_plasmon_eV": 11.71, "interband_onset_eV": null, "reflectance_percent": {"450 nm": 45, "550 nm": 44, "633 nm": 44, "650 nm": 42}, "permittivity_at_633_nm": {"ε1": 9.4, "ε2": 16}, "interband_ε2": {"0.5 eV": 3.0, "0.75 eV": 6.7, "1 eV": 7.3, "1.25 eV": 12, "1.5 eV": 12, "2 eV": 17, "3 eV": 11, "5 eV": 5.8}, "colour_CIELAB": {"L*": 72, "a*": 2, "b*": -1, "C*": 2}, "sunlight_absorbed_by_an_opaque_piece_percent": 58, "daylight_through_a_10_nm_film_percent": 29, "width_of_hyperbolic_range_eV": 0.21, "absorption_of_a_small_sphere_in_water_um2_per_um3": {"400 to 700 nm": 14, "700 to 1350 nm": 5.1}, "mean_interband_ε2_from_800_to_2500_nm": 8.5}, "ground_state": {"method": "r²SCAN", "program": "dft", "energy_above_hull_meV_per_atom": 26, "magnetic_order": "none"}, "notes_on_the_results": {"notes": ["The free electrons' plasma energy is 2.10 eV (2.7 at 38° from c, 2.2 along b and 1.2 at 20° from a). The plasmon is given for light polarised in the direction in which the crystal conducts best. That polarisation's ε₁ first rises through zero at 0.69 eV, but with an ε₂ of 10 that is too damped to count as a plasmon. The lowest zero that is sharp, or has little loss, is the plasmon at 11.71 eV.", "Up to 8 eV, the mean ε₂ of the transitions between bands has a local peak of 17 at 2.0 eV. For light polarised in the direction in which the crystal conducts best, the ε₂ of the transitions between bands is already over 1 at 0.3 eV, the lowest energy that is looked at, so no onset is given. A clear window, in which it stays under 1 just above the plasmon, is looked for only where the plasmon lies under 5 eV.", "At 633 nm, by axis, ε is 6.8 + 28i along b, 7.6 + 7.5i at 39° from c and 14 + 14i at 22° from a. Depending on the polarisation, the reflectance runs from 32 to 56%, a contrast of 24 points.", "The absorption of a small sphere of it in water has no strong, clear peak between 0.5 and 5 eV, but rises to 75 μm² per μm³ by 5 eV. The sphere's plasmon needs ε₁ near −3.5 and a small ε₂.", "From 0.34 eV to 0.55 eV the crystal is hyperbolic: ε₁ is negative for one polarisation and positive for another, and in both larger in size than ε₂. The loss matters least at 0.46 eV, where ε is −21 + 10i at 40° from c and 11 + 5.6i at 22° from a. Its lower end is set by the positive ε₁, and just beyond it ε is 6.6 + 7.1i at 23° from a. Its upper end is set by the negative ε₁, and just beyond it ε is −8.0 + 8.6i at 39° from c.", "The remaining notes are on the crystal's structure and ground state.", "Another structure of this formula, one built by analogy with a form of Sr₂GaSi, in space group Amm2, lies 11 meV per atom below the crystal."]}, "run_times": {"this_property": ["r²SCAN single point with independent-particle optics (8 atoms, 240 k-points, 120-point k-mesh for the optics, 133 bands, k·p interpolation between the k-points): 2.0 min on 4 vCPUs (Intel Xeon)."]}}